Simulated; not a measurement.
{"series": "On amorphous ZrF₄, one Zr atom takes one hfac after another", "what_changes": "their number", "about": "These values are gathered from the members' own records, and the series may have further members that aren't given here. A pair of members is compared in the methods that have both. The methods disagree on it if two put it in opposite orders, each by more than any stated margin, and it's otherwise too close to tell if one is within that margin. Signs are counted likewise. A percentage is null where the mean size is within the margin. Agreement between methods doesn't show that they're right.", "quantities": [{"quantity": "the energy to take up the last ligand from its acid, in eV", "methods_and_checks": ["A model of a step in thermal atomic layer etching. Materials and reagents are varied systematically, so this pair needn't be a known or workable etch. Each value is the energy of its equation's right side less the left, so a large positive one is a very unfavourable step. What isn't in square brackets is a gas. Each gas is the one written molecule, though some would condense or form dimers, as those of Al and Ga do strongly. Plane-wave PAW DFT, with no zero-point terms. Learned potentials proposed the structures, r²SCAN+rVV10 converged them, and any other method is a single point on those. RPBE has no dispersion term, so can put a state that dispersion binds, as it does a large adsorbed molecule, far too high. This sort missed our check against the temperatures at which chlorosilanes and TiCl₄ begin to etch fluoride powders, which tests only an order. Over 17 cases, the energy of an atom's whole removal from one flat face in r²SCAN+rVV10 put 28 of 38 like pairs (74%) in the measured order, where the mark was 75% and chance gives 50%. Those cases rest on seven slabs, and no other ligand or sort of surface was tested. With two or more ligands on the atom, one search alone can miss a far lower form. "], "members": [{"member": "1", "note": "[surface] + Hhfac → [Zr with 1 hfac] + HF. hfac is hexafluoroacetylacetonate. Its own record lists a doubt.", "r²SCAN+rVV10": -0.37, "HSE06-D3(BJ)": -0.34, "rev-vdW-DF2": -0.18, "RPBE": 0.44, "ωB97M-V": -0.41}, {"member": "2", "note": "[Zr with 1 hfac] + Hhfac → [Zr with 2 hfac] + HF. hfac is hexafluoroacetylacetonate. Its own record lists a doubt.", "r²SCAN+rVV10": -0.52, "HSE06-D3(BJ)": -0.2, "rev-vdW-DF2": -0.13, "RPBE": 1.55, "ωB97M-V": -0.57}, {"member": "3", "note": "[Zr with 2 hfac] + Hhfac → [Zr with 3 hfac] + HF. hfac is hexafluoroacetylacetonate. By a learned potential, the surface with 3 hfac on its Zr atom and 3 F fewer is metastable by about 0.6 eV. Its own record lists a doubt.", "r²SCAN+rVV10": 0.48, "HSE06-D3(BJ)": 1.01, "rev-vdW-DF2": 0.9, "RPBE": 2.95, "ωB97M-V": 0.45}, {"member": "4", "note": "[Zr with 3 hfac] + Hhfac → [Zr with 4 hfac] + HF. With 4 hfac, the Zr atom has moved 2.3 Å from its site, and is already partly removed. hfac is hexafluoroacetylacetonate. By a learned potential, the surface with 3 hfac on its Zr atom and 3 F fewer is metastable by about 0.6 eV. Its own record lists a doubt.", "HSE06-D3(BJ)": 0.9, "rev-vdW-DF2": 0.72, "RPBE": 0.79, "ωB97M-V": 1.03}]}, {"quantity": "the energy for the atom to leave with its ligands, in eV", "methods_and_checks": ["A model of a step in thermal atomic layer etching. Materials and reagents are varied systematically, so this pair needn't be a known or workable etch. Each value is the energy of its equation's right side less the left, so a large positive one is a very unfavourable step. What isn't in square brackets is a gas. Each gas is the one written molecule, though some would condense or form dimers, as those of Al and Ga do strongly. Plane-wave PAW DFT, with no zero-point terms. Learned potentials proposed the structures, r²SCAN+rVV10 converged them, and any other method is a single point on those. RPBE has no dispersion term, so can put a state that dispersion binds, as it does a large adsorbed molecule, far too high. This sort missed our check against the temperatures at which chlorosilanes and TiCl₄ begin to etch fluoride powders, which tests only an order. Over 17 cases, the energy of an atom's whole removal from one flat face in r²SCAN+rVV10 put 28 of 38 like pairs (74%) in the measured order, where the mark was 75% and chance gives 50%. Those cases rest on seven slabs, and no other ligand or sort of surface was tested. With two or more ligands on the atom, one search alone can miss a far lower form. "], "members": [{"member": "1", "note": "[Zr with 1 hfac] → [vacancy] + ZrF₃(hfac). Its own record lists a doubt.", "r²SCAN+rVV10": 3.25, "HSE06-D3(BJ)": 3.0, "rev-vdW-DF2": 2.59, "ωB97M-V": 3.26}, {"member": "2", "note": "[Zr with 2 hfac] → [vacancy] + ZrF₂(hfac)₂. Its own record lists a doubt.", "r²SCAN+rVV10": 3.44, "HSE06-D3(BJ)": 2.93, "rev-vdW-DF2": 2.49, "ωB97M-V": 3.44}, {"member": "3", "note": "[Zr with 3 hfac] → [vacancy] + ZrF(hfac)₃. By a learned potential, the surface with 3 hfac on its Zr atom and 3 F fewer is metastable by about 0.6 eV. Its own record lists a doubt.", "r²SCAN+rVV10": 2.86, "HSE06-D3(BJ)": 1.89, "rev-vdW-DF2": 1.61, "ωB97M-V": 2.86}, {"member": "4", "note": "[Zr with 4 hfac] → [vacancy] + Zr(hfac)₄. With 4 hfac, the Zr atom has moved 2.3 Å from its site, and is already partly removed. By a learned potential, the surface with 4 hfac on its Zr atom and 4 F fewer is metastable by about 0.3 eV. Its own record lists a doubt.", "r²SCAN+rVV10": 1.81, "ωB97M-V": 1.68}]}, {"quantity": "the energy of the whole removal from this site, in eV", "methods_and_checks": ["A model of a step in thermal atomic layer etching. Materials and reagents are varied systematically, so this pair needn't be a known or workable etch. Each value is the energy of its equation's right side less the left, so a large positive one is a very unfavourable step. What isn't in square brackets is a gas. Each gas is the one written molecule, though some would condense or form dimers, as those of Al and Ga do strongly. Plane-wave PAW DFT, with no zero-point terms. Learned potentials proposed the structures, r²SCAN+rVV10 converged them, and any other method is a single point on those. RPBE has no dispersion term, so can put a state that dispersion binds, as it does a large adsorbed molecule, far too high. This sort missed our check against the temperatures at which chlorosilanes and TiCl₄ begin to etch fluoride powders, which tests only an order. Over 17 cases, the energy of an atom's whole removal from one flat face in r²SCAN+rVV10 put 28 of 38 like pairs (74%) in the measured order, where the mark was 75% and chance gives 50%. Those cases rest on seven slabs, and no other ligand or sort of surface was tested. With two or more ligands on the atom, one search alone can miss a far lower form. "], "members": [{"member": "1", "note": "[surface] + Hhfac → [vacancy] + ZrF₃(hfac) + HF. Its own record lists a doubt.", "r²SCAN+rVV10": 2.89, "HSE06-D3(BJ)": 2.66, "rev-vdW-DF2": 2.41, "ωB97M-V": 2.85}, {"member": "2", "note": "[surface] + 2 Hhfac → [vacancy] + ZrF₂(hfac)₂ + 2 HF. Its own record lists a doubt.", "r²SCAN+rVV10": 2.56, "HSE06-D3(BJ)": 2.38, "rev-vdW-DF2": 2.18, "ωB97M-V": 2.46}, {"member": "3", "note": "[surface] + 3 Hhfac → [vacancy] + ZrF(hfac)₃ + 3 HF. Its own record lists a doubt.", "r²SCAN+rVV10": 2.46, "HSE06-D3(BJ)": 2.36, "rev-vdW-DF2": 2.2, "ωB97M-V": 2.34}, {"member": "4", "note": "[surface] + 4 Hhfac → [vacancy] + Zr(hfac)₄ + 4 HF. Its own record lists a doubt.", "r²SCAN+rVV10": 2.37, "HSE06-D3(BJ)": 2.33, "rev-vdW-DF2": 2.19, "ωB97M-V": 2.18}]}]}